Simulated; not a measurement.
{"formula": "Ra3Fe2O6", "space_group": "I4/mmm", "property": "Bader charges", "method": {"name": "r²SCAN+U (U = 2.5 eV on Fe), with Bader's analysis of the density", "program": "our DFT code", "known_error": "In our tests on over 100 crystals, our DFT code's and VASP's mean charges of an element differed by 0.01 e in the median, and by about 0.3 e at most, in perchlorates, where our DFT code's match a calculation with all the electrons."}, "notes": ["A Bader charge is not an oxidation state: in a salt it's usually smaller, and in an alloy it also counts how the atoms share the space.", "Our own script averages the atoms' charges, and gives any maximum of the density on a bond between two like atoms of a non-metal or metalloid to those atoms.", "The values leave out spin–orbit coupling.", "The remaining notes are on the crystal's structure and ground state.", "Nearly all the compounds of Ra from which the hull is built are copies of like elements' compounds, so a missing competing phase is likelier than usual.", "In our tests on oxides, the gap in r²SCAN with a U missed measured ones by 0.5 eV on average, and was about as often too wide as too narrow.", "r²SCAN+U can choose the wrong magnetic order, or give one to a crystal that really has none."], "structure": {"cell": {"a": 4.061, "c": 22.281}, "sites": [["Ra", "2a", 0, 0, 0], ["Ra", "4e", 0, 0, 0.1809], ["Fe", "4e", 0, 0, 0.3962], ["O", "4e", 0, 0, 0.3116], ["O", "8g", 0, 0.5, 0.0881]], "relaxed_in": "r²SCAN+U (U = 2.5 eV on Fe)", "starting_structure": "a guess, made by putting other elements into another crystal's structure, with its cell estimated from like compounds, by learned potentials and a fit to DFT's volumes"}, "values": {"mean_charges_e": {"Ra": 1.58, "Fe": 1.74, "O": -1.37}, "mean_basin_volumes_Å3": {"Ra": 26.3, "Fe": 9.6, "O": 14.2}}, "ground_state": {"method": "r²SCAN+U", "program": "our DFT code", "energy_above_hull_meV_per_atom": 0, "magnetic_order": "antiferromagnetic"}, "run_times": {"this_property": ["Our DFT code, r²SCAN+U single point with Bader charges (22 atoms, 100 k-points, spin-polarised): 48 s on 16 vCPUs (Intel Xeon)."]}}